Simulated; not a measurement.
{"formula": "NaCaBe2(BO3)2F", "space_group": "Cc", "property": "infrared spectrum", "method": {"name": "r²SCAN, from the harmonic vibrations at Γ and the Born charges", "program": "dft", "known_error": "In our tests of r²SCAN on 200 measured infrared and Raman lines of 41 crystals, half of the frequencies were within 1.6% and nine in ten within 7%, soft ones worst, but no intensity was compared with a measurement."}, "notes": ["By symmetry, the optical modes are 37A′ + 38A″, seen in both Raman and infrared spectra.", "Only a few kinds of bond are examined in naming a mode's motion, so it may also stretch others.", "The lines are at their harmonic, transverse frequencies. Stability away from Γ wasn't calculated. Intensities are areas, averaged over directions and for a mole of the formula as it's written. A relative one has the largest as 100. Brackets give the direction of the field that is absorbed. Only the main shares of the kinetic energy are given.", "The remaining notes are on the crystal's structure and ground state.", "The gap in r²SCAN is typically 20 to 30% too narrow, by our tests."], "structure": {"cell": {"a": 4.625, "b": 8.007, "c": 14.153, "beta": 89.69}, "sites": [["Na", "4a", 0, 0.005, 0], ["Ca", "4a", 0.0119, 0.01, 0.2511], ["Be", "4a", 0.0072, 0.3189, 0.1135], ["Be", "4a", 0.0354, 0.3399, 0.8892], ["B", "4a", 0.0266, 0.3188, 0.3625], ["B", "4a", 0.4896, 0.1529, 0.1399], ["O", "4a", 0.1464, 0.4749, 0.3672], ["O", "4a", 0.1956, 0.1797, 0.3771], ["O", "4a", 0.2407, 0.2035, 0.8386], ["O", "4a", 0.2811, 0.3303, 0.6271], ["O", "4a", 0.3101, 0.2829, 0.1664], ["O", "4a", 0.3665, -0.0032, 0.1314], ["F", "4a", 0.1085, 0.3078, 0.0018]], "relaxed_in": "r²SCAN", "starting_structure": "a measured one from the Crystallography Open Database"}, "values": {"infrared_active_lines": 75, "strongest_line_cm-1": 1239, "its_intensity_km_per_mol": 1237, "total_intensity_km_per_mol": 9492, "highest_polar_longitudinal_frequency_cm-1": 1421, "lines": [{"frequency_cm-1": 66, "symmetry": "A′ (⊥ b)", "relative_intensity": 0, "raman_active": true, "kinetic_energy": "O 60%, Ca 22%", "motion": "shifts BO₃ groups"}, {"frequency_cm-1": 66, "symmetry": "A″ (∥ b)", "relative_intensity": 0, "raman_active": true, "kinetic_energy": "O 54%, Ca 26%"}, {"frequency_cm-1": 82, "symmetry": "A″ (∥ b)", "relative_intensity": 0, "raman_active": true, "kinetic_energy": "O 54%, Na 16%"}, {"frequency_cm-1": 91, "symmetry": "A′ (⊥ b)", "relative_intensity": 0, "raman_active": true, "kinetic_energy": "Na 37%, O 34%"}, {"frequency_cm-1": 105, "symmetry": "A″ (∥ b)", "relative_intensity": 0, "raman_active": true, "kinetic_energy": "O 53%, Na 19%, F 16%"}, {"frequency_cm-1": 116, "symmetry": "A′ (⊥ b)", "relative_intensity": 3, "raman_active": true, "kinetic_energy": "O 53%, Na 25%"}, {"frequency_cm-1": 125, "symmetry": "A′ (⊥ b)", "relative_intensity": 5, "raman_active": true, "kinetic_energy": "O 50%, Na 28%"}, {"frequency_cm-1": 134, "symmetry": "A″ (∥ b)", "relative_intensity": 2, "raman_active": true, "kinetic_energy": "Na 72%"}, {"frequency_cm-1": 147, "symmetry": "A″ (∥ b)", "relative_intensity": 0, "raman_active": true, "kinetic_energy": "O 54%", "motion": "shifts BO₃ groups"}, {"frequency_cm-1": 149, "symmetry": "A′ (⊥ b)", "relative_intensity": 1, "raman_active": true, "kinetic_energy": "Na 73%"}, {"frequency_cm-1": 158, "symmetry": "A″ (∥ b)", "relative_intensity": 0, "raman_active": true, "kinetic_energy": "O 58%"}, {"frequency_cm-1": 161, "symmetry": "A′ (⊥ b)", "relative_intensity": 0, "raman_active": true, "kinetic_energy": "O 57%, F 23%"}, {"frequency_cm-1": 162, "symmetry": "A″ (∥ b)", "relative_intensity": 1, "raman_active": true, "kinetic_energy": "O 44%, Na 24%"}, {"frequency_cm-1": 166, "symmetry": "A″ (∥ b)", "relative_intensity": 0, "raman_active": true, "kinetic_energy": "Na 41%, O 29%, Ca 16%"}, {"frequency_cm-1": 178, "symmetry": "A′ (⊥ b)", "relative_intensity": 3, "raman_active": true, "kinetic_energy": "O 38%, F 29%, Ca 19%"}, {"frequency_cm-1": 191, "symmetry": "A″ (∥ b)", "relative_intensity": 4, "raman_active": true, "kinetic_energy": "Ca 37%, Na 30%, O 25%"}, {"frequency_cm-1": 191, "symmetry": "A′ (⊥ b)", "relative_intensity": 6, "raman_active": true, "kinetic_energy": "O 47%, Na 22%"}, {"frequency_cm-1": 204, "symmetry": "A″ (∥ b)", "relative_intensity": 0, "raman_active": true, "kinetic_energy": "O 52%, F 32%"}, {"frequency_cm-1": 211, "symmetry": "A′ (⊥ b)", "relative_intensity": 6, "raman_active": true, "kinetic_energy": "Na 65%, O 24%"}, {"frequency_cm-1": 225, "symmetry": "A″ (∥ b)", "relative_intensity": 7, "raman_active": true, "kinetic_energy": "Ca 49%, F 26%, O 18%"}, {"frequency_cm-1": 228, "symmetry": "A′ (⊥ b)", "relative_intensity": 5, "raman_active": true, "kinetic_energy": "Ca 47%, O 22%, F 21%"}, {"frequency_cm-1": 239, "symmetry": "A″ (∥ b)", "relative_intensity": 6, "raman_active": true, "kinetic_energy": "Na 53%, O 25%"}, {"frequency_cm-1": 255, "symmetry": "A′ (⊥ b)", "relative_intensity": 0, "raman_active": true, "kinetic_energy": "O 67%", "motion": "shifts BO₃ groups"}, {"frequency_cm-1": 277, "symmetry": "A″ (∥ b)", "relative_intensity": 1, "raman_active": true, "kinetic_energy": "O 87%", "motion": "turns BO₃ groups"}, {"frequency_cm-1": 279, "symmetry": "A′ (⊥ b)", "relative_intensity": 9, "raman_active": true, "kinetic_energy": "Ca 44%, O 42%"}, {"frequency_cm-1": 285, "symmetry": "A′ (⊥ b)", "relative_intensity": 8, "raman_active": true, "kinetic_energy": "O 62%, Ca 26%"}, {"frequency_cm-1": 303, "symmetry": "A″ (∥ b)", "relative_intensity": 2, "raman_active": true, "kinetic_energy": "O 66%, Ca 21%", "motion": "turns BO₃ groups"}, {"frequency_cm-1": 311, "symmetry": "A′ (⊥ b)", "relative_intensity": 4, "raman_active": true, "kinetic_energy": "O 66%, Ca 17%", "motion": "turns BO₃ groups"}, {"frequency_cm-1": 324, "symmetry": "A″ (∥ b)", "relative_intensity": 0, "raman_active": true, "kinetic_energy": "O 42%, Ca 41%"}, {"frequency_cm-1": 338, "symmetry": "A″ (∥ b)", "relative_intensity": 0, "raman_active": true, "kinetic_energy": "O 64%, F 25%", "motion": "turns BO₃ groups"}, {"frequency_cm-1": 343, "symmetry": "A′ (⊥ b)", "relative_intensity": 3, "raman_active": true, "kinetic_energy": "O 62%, F 22%"}, {"frequency_cm-1": 365, "symmetry": "A′ (⊥ b)", "relative_intensity": 0, "raman_active": true, "kinetic_energy": "O 58%, F 32%"}, {"frequency_cm-1": 378, "symmetry": "A″ (∥ b)", "relative_intensity": 0, "raman_active": true, "kinetic_energy": "O 57%, F 24%"}, {"frequency_cm-1": 388, "symmetry": "A″ (∥ b)", "relative_intensity": 0, "raman_active": true, "kinetic_energy": "O 69%, F 23%", "motion": "turns BO₃ groups"}, {"frequency_cm-1": 391, "symmetry": "A′ (⊥ b)", "relative_intensity": 0, "raman_active": true, "kinetic_energy": "O 64%, F 27%", "motion": "turns BO₃ groups"}, {"frequency_cm-1": 440, "symmetry": "A′ (⊥ b)", "relative_intensity": 0, "raman_active": true, "kinetic_energy": "O 92%", "motion": "turns BO₃ groups"}, {"frequency_cm-1": 449, "symmetry": "A″ (∥ b)", "relative_intensity": 0, "raman_active": true, "kinetic_energy": "O 78%", "motion": "turns BO₃ groups"}, {"frequency_cm-1": 518, "symmetry": "A′ (⊥ b)", "relative_intensity": 13, "raman_active": true, "kinetic_energy": "O 42%, Be 25%, F 23%"}, {"frequency_cm-1": 521, "symmetry": "A″ (∥ b)", "relative_intensity": 0, "raman_active": true, "kinetic_energy": "O 43%, F 34%"}, {"frequency_cm-1": 600, "symmetry": "A′ (⊥ b)", "relative_intensity": 60, "raman_active": true, "kinetic_energy": "Be 58%, F 36%", "motion": "stretches Be–F"}, {"frequency_cm-1": 617, "symmetry": "A′ (⊥ b)", "relative_intensity": 10, "raman_active": true, "kinetic_energy": "O 65%, Be 23%", "motion": "bends BO₃ groups"}, {"frequency_cm-1": 621, "symmetry": "A″ (∥ b)", "relative_intensity": 5, "raman_active": true, "kinetic_energy": "O 71%, Be 19%", "motion": "bends BO₃ groups"}, {"frequency_cm-1": 624, "symmetry": "A″ (∥ b)", "relative_intensity": 2, "raman_active": true, "kinetic_energy": "O 70%, Be 19%", "motion": "bends BO₃ groups"}, {"frequency_cm-1": 626, "symmetry": "A′ (⊥ b)", "relative_intensity": 1, "raman_active": true, "kinetic_energy": "O 74%, Be 18%", "motion": "bends BO₃ groups"}, {"frequency_cm-1": 649, "symmetry": "A″ (∥ b)", "relative_intensity": 16, "raman_active": true, "kinetic_energy": "O 61%, Be 25%", "motion": "bends BO₃ groups"}, {"frequency_cm-1": 650, "symmetry": "A′ (⊥ b)", "relative_intensity": 9, "raman_active": true, "kinetic_energy": "O 65%, Be 24%", "motion": "bends BO₃ groups"}, {"frequency_cm-1": 651, "symmetry": "A″ (∥ b)", "relative_intensity": 2, "raman_active": true, "kinetic_energy": "O 69%, Be 25%", "motion": "bends BO₃ groups"}, {"frequency_cm-1": 652, "symmetry": "A′ (⊥ b)", "relative_intensity": 0, "raman_active": true, "kinetic_energy": "O 69%, Be 25%", "motion": "bends BO₃ groups"}, {"frequency_cm-1": 672, "symmetry": "A′ (⊥ b)", "relative_intensity": 9, "raman_active": true, "kinetic_energy": "Be 53%, B 30%, O 16%"}, {"frequency_cm-1": 673, "symmetry": "A″ (∥ b)", "relative_intensity": 5, "raman_active": true, "kinetic_energy": "Be 45%, F 22%, B 20%", "motion": "stretches Be–F"}, {"frequency_cm-1": 683, "symmetry": "A″ (∥ b)", "relative_intensity": 0, "raman_active": true, "kinetic_energy": "Be 59%, B 30%"}, {"frequency_cm-1": 743, "symmetry": "A′ (⊥ b)", "relative_intensity": 18, "raman_active": true, "kinetic_energy": "B 73%, O 23%", "motion": "bends BO₃ groups"}, {"frequency_cm-1": 773, "symmetry": "A″ (∥ b)", "relative_intensity": 6, "raman_active": true, "kinetic_energy": "Be 52%, O 27%, B 20%", "motion": "stretches Be–O"}, {"frequency_cm-1": 778, "symmetry": "A′ (⊥ b)", "relative_intensity": 36, "raman_active": true, "kinetic_energy": "Be 56%, O 28%, B 15%", "motion": "stretches Be–O"}, {"frequency_cm-1": 785, "symmetry": "A″ (∥ b)", "relative_intensity": 18, "raman_active": true, "kinetic_energy": "Be 54%, O 28%, B 17%", "motion": "stretches Be–O"}, {"frequency_cm-1": 791, "symmetry": "A′ (⊥ b)", "relative_intensity": 4, "raman_active": true, "kinetic_energy": "Be 63%, O 31%", "motion": "stretches Be–O"}, {"frequency_cm-1": 808, "symmetry": "A″ (∥ b)", "relative_intensity": 16, "raman_active": true, "kinetic_energy": "Be 43%, O 29%, B 26%", "motion": "stretches Be–O"}, {"frequency_cm-1": 809, "symmetry": "A′ (⊥ b)", "relative_intensity": 8, "raman_active": true, "kinetic_energy": "Be 38%, O 32%, B 29%", "motion": "stretches Be–O"}, {"frequency_cm-1": 814, "symmetry": "A″ (∥ b)", "relative_intensity": 0, "raman_active": true, "kinetic_energy": "O 34%, B 34%, Be 31%", "motion": "bends BO₃ groups"}, {"frequency_cm-1": 851, "symmetry": "A′ (⊥ b)", "relative_intensity": 49, "raman_active": true, "kinetic_energy": "Be 63%, O 32%", "motion": "stretches Be–O"}, {"frequency_cm-1": 852, "symmetry": "A″ (∥ b)", "relative_intensity": 9, "raman_active": true, "kinetic_energy": "Be 62%, O 33%", "motion": "stretches Be–O"}, {"frequency_cm-1": 855, "symmetry": "A′ (⊥ b)", "relative_intensity": 0, "raman_active": true, "kinetic_energy": "Be 66%, O 30%", "motion": "stretches Be–O"}, {"frequency_cm-1": 855, "symmetry": "A″ (∥ b)", "relative_intensity": 32, "raman_active": true, "kinetic_energy": "Be 66%, O 31%", "motion": "stretches Be–O"}, {"frequency_cm-1": 991, "symmetry": "A″ (∥ b)", "relative_intensity": 0, "raman_active": true, "kinetic_energy": "O 97%", "motion": "stretches B–O symmetrically"}, {"frequency_cm-1": 993, "symmetry": "A′ (⊥ b)", "relative_intensity": 0, "raman_active": true, "kinetic_energy": "O 98%", "motion": "stretches B–O symmetrically"}, {"frequency_cm-1": 995, "symmetry": "A′ (⊥ b)", "relative_intensity": 0, "raman_active": true, "kinetic_energy": "O 96%", "motion": "stretches B–O symmetrically"}, {"frequency_cm-1": 997, "symmetry": "A″ (∥ b)", "relative_intensity": 0, "raman_active": true, "kinetic_energy": "O 96%", "motion": "stretches B–O symmetrically"}, {"frequency_cm-1": 1236, "symmetry": "A′ (⊥ b)", "relative_intensity": 3, "raman_active": true, "kinetic_energy": "B 73%, O 26%", "motion": "stretches B–O antisymmetrically"}, {"frequency_cm-1": 1239, "symmetry": "A″ (∥ b)", "relative_intensity": 100, "raman_active": true, "kinetic_energy": "B 73%, O 26%", "motion": "stretches B–O antisymmetrically"}, {"frequency_cm-1": 1253, "symmetry": "A′ (⊥ b)", "relative_intensity": 76, "raman_active": true, "kinetic_energy": "B 73%, O 26%", "motion": "stretches B–O antisymmetrically"}, {"frequency_cm-1": 1256, "symmetry": "A″ (∥ b)", "relative_intensity": 8, "raman_active": true, "kinetic_energy": "B 73%, O 26%", "motion": "stretches B–O antisymmetrically"}, {"frequency_cm-1": 1288, "symmetry": "A″ (∥ b)", "relative_intensity": 66, "raman_active": true, "kinetic_energy": "B 74%, O 26%", "motion": "stretches B–O antisymmetrically"}, {"frequency_cm-1": 1288, "symmetry": "A′ (⊥ b)", "relative_intensity": 22, "raman_active": true, "kinetic_energy": "B 74%, O 26%", "motion": "stretches B–O antisymmetrically"}, {"frequency_cm-1": 1298, "symmetry": "A′ (⊥ b)", "relative_intensity": 79, "raman_active": true, "kinetic_energy": "B 73%, O 26%", "motion": "stretches B–O antisymmetrically"}, {"frequency_cm-1": 1301, "symmetry": "A″ (∥ b)", "relative_intensity": 0, "raman_active": true, "kinetic_energy": "B 73%, O 26%", "motion": "stretches B–O antisymmetrically"}]}, "ground_state": {"method": "r²SCAN", "program": "dft", "energy_above_hull_meV_per_atom": 13, "magnetic_order": "none"}, "notes_on_the_results": {"notes": ["The Born charges, as means over directions and each element's atoms, are 1.15 for Na, 2.32 for Ca, 1.92 for Be, 2.03 for B, −1.70 for O and −1.19 for F. A line's dipole needn't follow from the mean Born charges, since their principal values run from 0.63 to 2.80 for B, from −2.57 to −1.01 for O and from −1.86 to −0.82 for F."]}, "run_times": {"this_property": ["r²SCAN DFPT Γ-point phonons, permittivity and Born charges with their ground state (26 atoms, 42 k-points, further k-points of its own for the field's response): 88 s on 16 vCPUs (AMD EPYC)."]}}